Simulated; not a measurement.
{"formula": "RbMnScS3", "space_group": "Cmcm", "property": "Bader charges", "method": {"name": "r²SCAN, with Bader's analysis of the density", "program": "our DFT code", "known_error": "In our tests on over 100 crystals, our DFT code's and VASP's mean charges of an element differed by 0.01 e in the median, and by about 0.3 e at most, in perchlorates, where our DFT code's match a calculation with all the electrons."}, "notes": ["A Bader charge is not an oxidation state: in a salt it's usually smaller, and in an alloy it also counts how the atoms share the space.", "Our own script averages the atoms' charges, and gives any maximum of the density on a bond between two like atoms of a non-metal or metalloid to those atoms.", "The remaining notes are on the crystal's structure and ground state.", "r²SCAN can choose the wrong magnetic order, or give one to a crystal that really has none."], "caution": "The crystal's structure or ground state is in some doubt; see the notes after the results.", "values": {"mean_charges_e": {"Rb": 0.84, "Mn": 1.12, "Sc": 1.87, "S": -1.28}, "mean_basin_volumes_Å3": {"Rb": 27.8, "Mn": 12.5, "Sc": 10.3, "S": 31.5}}, "structure": {"cell": {"a": 3.856, "b": 14.791, "c": 10.185}, "sites": [["Rb", "4c", 0, 0.2603, 0.25], ["Mn", "4c", 0, 0.5387, 0.25], ["Sc", "4a", 0, 0, 0], ["S", "4c", 0, 0.9456, 0.25], ["S", "8f", 0, 0.385, 0.5503]], "relaxed_in": "r²SCAN", "starting_structure": "a calculated one from the Alexandria database"}, "ground_state": {"method": "r²SCAN", "program": "our DFT code", "energy_above_hull_meV_per_atom": 17, "magnetic_order": "antiferromagnetic"}, "notes_on_the_results": {"notes": ["The remaining notes are on the crystal's structure and ground state.", "Without a U, the gap in r²SCAN of a compound with moments on an open d shell can be several times too narrow."]}, "run_times": {"this_property": ["Our DFT code, r²SCAN single point with Bader charges (24 atoms, 72 k-points, spin-polarised): 64 s on 16 vCPUs (Intel Xeon)."]}}